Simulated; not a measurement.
{"formula": "HgGeI4", "space_group": "C2/m", "property": "electric field gradients and quadrupole couplings", "method": {"name": "r²SCAN+rVV10", "program": "dft", "known_error": "These runs use's own PAW data, which differ from the ground state's."}, "notes": ["The gradients are for atoms at rest. Vzz is the tensor's principal value of largest size. A coupling is the size of eQVzz/h, for the isotope's tabulated quadrupole moment Q (Stone, IAEA, INDC(NDS)-0833, 2021). A site's number counts its element's sites in the structure's order.", "Spin–orbit coupling is left out, which can move the gradients at and beside Hg and I. In our tests it moved some heavy elements' by next to nothing, and Bi's in Bi₂Se₃ by over half.", "We haven't compared a gradient at Hg with measurement, so the known error doesn't cover it."], "caution": "The crystal's structure or ground state is in some doubt; see the notes after the results.", "values": {"sites": {"Hg": {"Vzz_1e21_V_per_m2": 1.51, "asymmetry": 0.38, "Vzz_axis": "towards a neighbouring I", "isotope": "201Hg", "quadrupole_coupling_size_MHz": 14.2, "highest_NQR_line_MHz": 7.25}, "Ge": {"Vzz_1e21_V_per_m2": 0.62, "asymmetry": 0.1, "isotope": "73Ge", "quadrupole_coupling_size_MHz": 2.93, "highest_NQR_line_MHz": 0.487}, "I1": {"Vzz_1e21_V_per_m2": -0.55, "asymmetry": 0.5, "isotope": "127I", "quadrupole_coupling_size_MHz": 9.1, "highest_NQR_line_MHz": 2.61}, "I2": {"Vzz_1e21_V_per_m2": 3.54, "asymmetry": 0.5, "isotope": "127I", "quadrupole_coupling_size_MHz": 59.0, "highest_NQR_line_MHz": 16.9}}}, "structure": {"cell": {"a": 15.554, "b": 4.254, "c": 7.304, "beta": 117.28}, "sites": [["Hg", "2a", 0, 0, 0], ["Ge", "2d", 0, 0.5, 0.5], ["I", "4i", 0.1279, 0, 0.465], ["I", "4i", 0.3727, 0, 0.0424]], "relaxed_in": "r²SCAN+rVV10", "starting_structure": "a calculated one from the Alexandria database"}, "ground_state": {"method": "r²SCAN+rVV10", "program": "dft", "energy_above_hull_meV_per_atom": 26, "magnetic_order": "none"}, "notes_on_the_results": {"notes": ["The remaining notes are on the crystal's structure and ground state.", "At its size, the gap in r²SCAN+rVV10 is typically 20 to 40% too narrow, by our tests, and can be under half the real one."]}, "run_times": {"this_property": ["r²SCAN+rVV10 single point with electric field gradients (6 atoms, 200 k-points): 39 s on 4 vCPUs (Intel Xeon)."]}}